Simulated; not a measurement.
{"title": "C₂H₂(g) → C₂H₂*, at an atom of a step's edge and the lower terrace's nearest (bare Si and bare C) on otherwise H-covered 4H-SiC(000-1) with bilayer steps", "sort": "addition to dangling bonds", "process": "epitaxy on 4H-SiC from the vapour, or its doping, pretreatment or contamination", "equation": "C₂H₂(g) → C₂H₂*", "surface": "H-covered 4H-SiC(000-1) with bilayer steps: the face that ends in C, with a strip of the top bilayer, four zigzag chains wide, that runs along ⟨11-20⟩ and repeats every eight. The slab is two atomic layers thinner between the strips. The site is at the edge that ends in atoms with one dangling bond each. At the other edge, a top atom of Si is bonded to the lower terrace, and one of C bears two H. The terraces are far narrower than an off-axis wafer's, and only one of the polytype's two sorts of bilayer is on top. Each dangling bond bears H, except at the reacting site. The site is an atom of a step's edge and the lower terrace's nearest (Si and C), which are bare. What it costs to uncover a site isn't counted. In the equation, * marks a group on the surface.", "molecules": ["acetylene"], "series": [{"series": "addition to dangling bonds, as the face changes (reaction: C₂H₂(g) → C₂H₂*; crystal: 4H-SiC; cover of the other sites: H; site: an atom of a step's edge and the lower terrace's nearest)", "what_changes": "the face", "here": "(000-1) with bilayer steps, at an atom of a step's edge and the lower terrace's nearest (bare Si and bare C)"}, {"series": "addition to dangling bonds, as the site changes (reaction: C₂H₂(g) → C₂H₂*; crystal: 4H-SiC; face: (000-1) with bilayer steps; cover of the other sites: H)", "what_changes": "the site", "here": "at an atom of a step's edge and the lower terrace's nearest (bare Si and bare C)"}, {"series": "addition to dangling bonds, as the reaction changes (crystal: 4H-SiC; face: (000-1) with bilayer steps; cover of the other sites: H; at an atom of a step's edge and the lower terrace's nearest (bare Si and bare C))", "what_changes": "the reaction", "here": "C₂H₂(g) → C₂H₂*"}], "method": {"slab": "The slab has 6 atomic layers, and was built at the bulk's r²SCAN+rVV10 lattice constants. Its lowest two layers are held, as is the underside's ending of H. The top's reconstruction and cover were chosen, and weren't tested against others. For this record DFT relaxed all but the 96 held atoms of the slab's 230 (Si₈₀C₈₀H₇₀), in a periodic cell of 12.30 by 21.30 Å at 90° (2.62 nm²) that is 20 Å high.", "dft": "Plane-wave PAW DFT in our DFT code, with a cutoff of 510 eV (around which the plane waves fade out), the single k-point (0.25, 0.25), Gaussian smearing of 0.02 eV and a dipole correction. Each gas is one molecule in a box, at the same cutoff. Structures were converged on r²SCAN+rVV10's own forces, to 0.03 eV/Å unless a doubt says otherwise, by our optimiser, in which a learned potential only chooses the next point. Each energy is then a single point with a search for lower electronic states, magnetic ones included. The values in HSE06-D3(BJ), rev-vdW-DF2 and RPBE are such single points on r²SCAN+rVV10's structures, and not those methods' own minima or saddles. RPBE has no dispersion term, so can put a state that dispersion binds, as it does a large adsorbed molecule, far too high.", "search": "Paths were searched with the potential PET-MAD (PET-MAD-S 1.6, learned from r²SCAN without spin), with D3(BJ) added. From 1 choice of reacting atoms it relaxed 240 poses with the bonds half made, tried to climb from 1 of them to saddles, and drove the bonds from 78 other starts, and found 0 paths. DFT puts this surface lowest with opposed spins on its two bare atoms, but the potential knows no spin and searched on the closed shell's structure, so a radical's route could have been missed. A path, or another reaction altogether, may exist.", "zero_point_terms": "They are harmonic, from the vibrations of 14 atoms at and around the reacting bonds, with all the others held. Each is for r²SCAN+rVV10's own states, and needn't suit a method whose value is between others."}, "known_errors": ["This sort of step missed our check against measurements. Against the measured activation energy of acetylene's sticking on Si(001), with zero-point terms added and the lowest of our mechanisms, r²SCAN+rVV10 was 0.50 eV too low (311% of its size). On the same structures the error was 0.48 eV (302%) in HSE06-D3(BJ), 0.41 eV (255%) in rev-vdW-DF2, 0.01 eV (6%) in RPBE. An apparent activation energy of sticking is only a rough measure of the saddle's energy from the gas.", "In 94 random steps of this kind, a second search with two to four times the tries found a path more than 0.1 eV lower, or one with no barrier, in 6, where barriers averaged 1.0 eV. Six slower ones hadn't ended, and neither search can find a mechanism that wasn't among its routes.", "On our structures, mostly of non-metals, VASP's single points repeated 133 of r²SCAN+rVV10's barriers to 0.008 eV on average (1% of their mean size), and 159 reaction energies to 0.012 eV (1%). A finer k-mesh moved such values by under 0.01 eV on average (under 1%), and by 0.17 eV at most.", "Energies are electronic ones, extrapolated to no smearing, with no zero-point, thermal or entropy terms and no spin–orbit coupling. They hold for this slab and coverage, and the slab's size wasn't varied for this case."], "reacting_bonds": {"where_the_product's_search_began": "one C atom bonds to each site", "bonds_to_form": ["C231–Si19", "C232–C42"]}, "outcome": "No path for this step was found, so the barrier is unknown. One search ended thus: “The search with the potential found no path.” The product is the lowest that a separate search with the potential found, relaxed by DFT.", "values": [{"quantity": "barrier", "definition": "No path was found.", "eV": null}, {"quantity": "reaction energy", "definition": "The energy of the surface after the step less that of the reactants apart. It's negative where the step releases energy.", "eV": {"r²SCAN+rVV10": -4.76, "HSE06-D3(BJ)": -5.11, "rev-vdW-DF2": -4.7, "RPBE": -3.92}, "agreement": "The slab's 3 methods with dispersion agree on the sign, and span 0.41 eV, or 9% of r²SCAN+rVV10's value. RPBE, without dispersion, has the same sign as r²SCAN+rVV10.", "zero_point_term_to_add_eV": {"r²SCAN+rVV10": 0.19}}], "states": {"about": "All of these are r²SCAN+rVV10's, unless a key names another method. An atom's number is its place in the cell, and a bonded neighbour is any atom within about 1.3 times the sum of the covalent radii, which at a saddle can be a mere contact. Energies count from the surface before the step, with any arriving gas far away. Stiff vibrations are the harmonic ones above 1300 cm⁻¹, of the atoms around the reacting bonds alone. Bader's charges are left out where their basins were doubtful, and on a slab with covalent bonds between like atoms, where their signs can mislead. Löwdin's are on another scale, and are too positive by the electrons that their orbitals miss, as their mean shows. Atoms' moments are Hirshfeld's. A slab's gap and edges are those of the whole thin slab at its k-points, surface states and underside included, so they aren't the material's own. Those points omit Γ, so they can overstate even the slab's gap, and serve only to compare states. Where a molecule has no bound empty level, its LUMO is a state of its box. The dipole is the whole cell's, and is positive where its positive end is on top.", "in_order": [{"state": "the surface before the step", "is": "a minimum", "stiff_vibrations_per_cm": [3015, 3017], "bonded_neighbours_Å": {"Si19": "C2 1.87, C47 1.87, C3 1.87", "C42": "Si75 1.83, Si74 1.84, Si70 1.84"}, "bader_charges_e": {"Si19": 2.2, "C42": -2.34}, "loewdin_charges_e": {"Si19": 0.85, "C42": -0.82, "mean of all atoms": 0.04}, "moments_muB": {"cell": 0.0, "C42": -0.54, "Si19": 0.52}, "gap_eV": {"r²SCAN+rVV10": 0.94, "HSE06-D3(BJ)": 1.42}, "band_edges_from_the_vacuum_eV": {"r²SCAN+rVV10": {"highest_filled": -3.8, "lowest_empty": -2.86}, "HSE06-D3(BJ)": {"highest_filled": -4.03, "lowest_empty": -2.61}}, "dipole_e_Å": 2.48}, {"state": "the arriving gas", "is": "a molecule of C₂H₂", "stiff_vibrations_per_cm": [2062, 3416, 3518], "bonded_neighbours_Å": {"C231": "H234 1.06, C232 1.20", "C232": "H233 1.06, C231 1.20"}, "loewdin_charges_e": {"C231": -0.16, "C232": -0.16, "mean of all atoms": 0.05}, "homo_lumo_gap_eV": {"r²SCAN+rVV10": 7.35, "HSE06-D3(BJ)": 7.76}}, {"state": "the surface after the step", "is": "a minimum", "energy_eV": -4.76, "lengths_Å": {"C231–Si19": 1.88, "C232–C42": 1.51}, "stiff_vibrations_per_cm": [1380, 1526, 3001, 3003, 3013, 3077], "bonded_neighbours_Å": {"Si19": "C47 1.87, C231 1.88, C2 1.88, C3 1.89", "C42": "C232 1.51, Si75 1.88, Si70 1.91, Si74 1.91", "C231": "H234 1.09, C232 1.36, Si19 1.88", "C232": "H233 1.09, C231 1.36, C42 1.51"}, "bader_charges_e": {"Si19": 2.91, "C42": -2.08, "C231": -0.78, "C232": -0.04, "sum over the atoms from the gas": -0.84}, "loewdin_charges_e": {"Si19": 1.13, "C42": -0.74, "C231": -0.48, "C232": -0.08, "mean of all atoms": 0.04}, "gap_eV": {"r²SCAN+rVV10": 3.28, "HSE06-D3(BJ)": 3.89}, "band_edges_from_the_vacuum_eV": {"r²SCAN+rVV10": {"highest_filled": -4.53, "lowest_empty": -1.25}, "HSE06-D3(BJ)": {"highest_filled": -4.93, "lowest_empty": -1.04}}, "dipole_e_Å": 2.49}]}, "structures": {"about": "Positions in Å of the reacting groups and the atoms that hold them, with the vacuum along +z. The slab is periodic in its plane, so two bonded atoms may be printed a cell apart. The minima and saddles are r²SCAN+rVV10's.", "the surface before the step": "C2 4.60 9.72 13.12; C3 7.68 9.70 13.12; Si19 6.13 8.87 12.48; C42 4.62 6.23 10.47; C47 6.15 8.89 10.61; Si70 4.61 4.44 10.02; Si74 3.07 7.11 10.01; Si75 6.16 7.11 10.01", "the surface after the step": "C2 4.57 9.73 13.12; C3 7.62 9.65 13.11; Si19 6.07 8.79 12.47; C42 4.67 6.23 10.67; C47 6.14 8.88 10.60; Si70 4.62 4.45 10.00; Si74 3.09 7.10 10.02; Si75 6.17 7.12 9.98; C231 5.63 7.03 12.93; C232 4.89 6.19 12.16; H233 4.44 5.34 12.68; H234 5.68 6.77 13.99"}, "run_times": ["relaxations with the learned potential PET-MAD and D3(BJ) (230 atoms): 41 s on 8 vCPUs (Intel Xeon).", "r²SCAN+rVV10 relaxation in our DFT code, with the learned potential PET-MAD choosing the steps, 4 runs (230 to 234 atoms): 83 to 282 s each on 16 vCPUs (AMD EPYC).", "r²SCAN+rVV10 single point in our DFT code, with a search for lower electronic states, 4 runs (230 to 234 atoms): 181 to 407 s each on 16 vCPUs (AMD EPYC).", "search for the step's paths with the learned potential PET-MAD and D3(BJ), 2 runs (234 atoms): 1,303 to 6,738 s each on 16 vCPUs (AMD EPYC, Intel Xeon).", "search for the lowest product with the learned potential PET-MAD and D3(BJ) (234 atoms): 295 s on 16 vCPUs (AMD EPYC).", "r²SCAN+rVV10 relaxation of a molecule in our DFT code, with the learned potential PET-MAD choosing the steps (4 atoms): 30 s on 8 vCPUs (AMD EPYC).", "r²SCAN+rVV10 single point of a molecule in our DFT code, with a search for lower electronic states (4 atoms): 27 s on 8 vCPUs (AMD EPYC).", "rev-vdW-DF2 single point of a molecule in our DFT code, with a search for lower electronic states (4 atoms): 10 s on 8 vCPUs (AMD EPYC).", "RPBE single point of a molecule in our DFT code, with a search for lower electronic states (4 atoms): 5 s on 8 vCPUs (AMD EPYC).", "HSE06-D3(BJ) single point of a molecule in our DFT code, with a search for lower electronic states (4 atoms): 11 s on 8 vCPUs (AMD EPYC).", "rev-vdW-DF2 single point in our DFT code, with a search for lower electronic states, 2 runs (230 to 234 atoms): 93 to 226 s each on 16 vCPUs (AMD EPYC).", "RPBE single point in our DFT code, with a search for lower electronic states, 2 runs (230 to 234 atoms): 86 to 178 s each on 16 vCPUs (AMD EPYC).", "HSE06-D3(BJ) single point in our DFT code, with a search for lower electronic states, 2 runs (230 to 234 atoms): 24 to 30 s each on one H200.", "r²SCAN+rVV10 force constants by finite differences in our DFT code, 2 runs (230 to 234 atoms): 1,853 to 3,555 s each on 16 vCPUs (AMD EPYC).", "r²SCAN+rVV10 force constants by finite differences in our DFT code (4 atoms): 42 s on 8 vCPUs (AMD EPYC)."]}